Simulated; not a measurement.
{"formula": "LiAcOsH6", "space_group": "P-6m2", "property": "effective masses", "method": {"name": "r²SCAN without spin–orbit coupling or phonons, as the bare bands' conductivity masses, averaged over each edge's carriers at 300 K", "program": "The DFT code and BoltzTraP2 26.3.1", "known_error": "We have no test on the edges of a gap that may lie between d levels, whose masses depend strongly on the functional."}, "notes": ["A carrier's mass is the harmonic mean over directions.", "The distance to the next band is the least at one k-point, among the states within 0.1 eV of the edge.", "Spin–orbit coupling on its heavy atoms can change the masses markedly.", "The remaining notes are on the crystal's structure and ground state.", "With spin–orbit coupling a gap in r²SCAN is usually too narrow, so it needn't be nearer the real one than the gap without."], "caution": "Some of these results are doubtful; see the notes after them.", "structure": {"cell": {"a": 4.847, "c": 4.582}, "sites": [["Li", "1a", 0, 0, 0], ["Ac", "1d", "1/3", "2/3", 0.5], ["Os", "1e", "2/3", "1/3", 0], ["H", "6n", 0.8158, 0.1842, 0.2473]], "relaxed_in": "r²SCAN", "starting_structure": "a calculated one from the Alexandria database"}, "values": {"electron_mass_mₑ": 1.1, "electron_masses_by_direction_mₑ": {"in the ab plane": 1.6, "along c": 0.64}, "electron_density_of_states_mass_mₑ": 1.8, "effective_density_of_conduction_states_at_300_K_per_cm3": 6.2e+19, "conduction_bottom_at": "H", "distance_to_the_next_conduction_band_eV": 2.61, "hole_mass_mₑ": 2.1, "hole_masses_by_direction_mₑ": {"in the ab plane": 4.3, "along c": 1.1}, "hole_density_of_states_mass_mₑ": 4.9, "effective_density_of_valence_states_at_300_K_per_cm3": 2.7e+20, "valence_top_at": "M", "distance_to_the_next_valence_band_eV": 1.03}, "ground_state": {"method": "r²SCAN", "program": "dft", "energy_above_hull_meV_per_atom": 66, "magnetic_order": "none"}, "notes_on_the_results": {"notes": ["The gap of these bands, 0.23 eV, is well under HSE06's with spin–orbit coupling, 0.51, but HSE06 can overstate the gaps of such compounds, so either may be the nearer.", "The remaining notes are on the crystal's structure and ground state.", "In r²SCAN, a gap as narrow as this crystal's is often half the real one, or less.", "Spin–orbit coupling takes the ground state's density of states at the Fermi level from 0.00 to 0.04 per eV per atom."]}, "run_times": {"this_property": ["r²SCAN single point with band energies, 3 runs (9 atoms, 7×7×7 k-mesh): from 14 s (bands at 60 k-points) to 28 s (bands at 213 k-points) on 4 vCPUs (Intel Xeon), summing to 63 s.", "r²SCAN single point with band energies, 2 runs (9 atoms, 7×7×7 k-mesh, bands at 320 k-points): 12 to 14 s each on 16 vCPUs (Intel Xeon).", "BoltzTraP2, band interpolation and Boltzmann transport (9 atoms, 3 bands, 419 irreducible k-points): 6 s on 4 vCPUs (AMD EPYC).", "Together these used 12 vCPU-minutes."]}}